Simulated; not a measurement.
{"series": "Ions by the loss of X from Ge(NiPr2)X3, in the gas", "what_changes": "the ligand X", "about": "These values are gathered from the members' own records, and the series may have further members that aren't given here. A pair of members is compared in the methods that have both. The methods disagree on it if two put it in opposite orders, each by more than any stated margin, and it's otherwise too close to tell if one is within that margin. Signs are counted likewise. A percentage is null where the mean size is within the margin. Agreement between methods doesn't show that they're right.", "quantities": [{"quantity": "the threshold at 0 K of dissociative attachment, with the electron on what is lost, in eV", "methods_and_checks": ["A threshold is the least energy that an electron has to bring for the parts at rest, with no barrier or resonance calculated, and a negative one means that the step gives out energy. Single points in PySCF, in a triple-zeta basis with diffuse functions (quadruple zeta for CCSD(T)), on ωB97X-D3(BJ) structures, with a shared spin–orbit shift and, unless the value is vertical, zero-point energy. A member may never have been made. Each ion has the lowest form that any start reached. Other isomers weren't searched for, and may lie lower. Thresholds of attachment aren't checked against measurements."], "members": [{"member": "e⁻ + GeH3(NiPr2) → GeH2(NiPr2) + H⁻ (X = H)", "ωB97M-V": 2.55, "PBE0-D3(BJ)": 2.58, "r²SCAN-D4": 2.47, "B2GP-PLYP-D3(BJ)": 2.74}, {"member": "e⁻ + GeMe3(NiPr2) → GeMe2(NiPr2) + CH3⁻ (X = Me)", "ωB97M-V": 3.23, "PBE0-D3(BJ)": 3.23, "r²SCAN-D4": 3.07, "B2GP-PLYP-D3(BJ)": 3.26}, {"member": "e⁻ + GeCl3(NiPr2) → GeCl2(NiPr2) + Cl⁻ (X = Cl)", "ωB97M-V": 0.22, "PBE0-D3(BJ)": 0.18, "r²SCAN-D4": 0.06, "B2GP-PLYP-D3(BJ)": 0.25}], "agreement": {"margin": 0.05, "all methods": {"on_each_member's_sign": {"agree": 3, "disagree": 0}, "on_each_pair's_order": {"agree": 3, "disagree": 0}}, "PBE0-D3(BJ) against ωB97M-V": {"on_each_member's_sign": {"agree": 3, "disagree": 0}, "on_each_pair's_order": {"agree": 3, "disagree": 0}, "mean_difference": -0.00333, "mean_absolute_difference_as_percent_of_the_mean_size": 1.2, "mean_absolute_difference_in_changes_between_members_as_percent_of_their_mean_size": 2.3}, "r²SCAN-D4 against ωB97M-V": {"on_each_member's_sign": {"agree": 3, "disagree": 0}, "on_each_pair's_order": {"agree": 3, "disagree": 0}, "mean_difference": -0.133, "mean_absolute_difference_as_percent_of_the_mean_size": 6.7, "mean_absolute_difference_in_changes_between_members_as_percent_of_their_mean_size": 2.7}, "B2GP-PLYP-D3(BJ) against ωB97M-V": {"on_each_member's_sign": {"agree": 3, "disagree": 0}, "on_each_pair's_order": {"agree": 3, "disagree": 0}, "mean_difference": 0.0833, "mean_absolute_difference_as_percent_of_the_mean_size": 4.2, "mean_absolute_difference_in_changes_between_members_as_percent_of_their_mean_size": 5.3}}}, {"quantity": "the threshold at 0 K of dissociative ionisation, in eV", "methods_and_checks": ["A threshold is the least energy that an electron has to bring for the parts at rest, with no barrier or resonance calculated, and a negative one means that the step gives out energy. Single points in PySCF, in a triple-zeta basis with diffuse functions (quadruple zeta for CCSD(T)), on ωB97X-D3(BJ) structures, with a shared spin–orbit shift and, unless the value is vertical, zero-point energy. A member may never have been made. Each ion has the lowest form that any start reached. Other isomers weren't searched for, and may lie lower. The check that follows covers only the members that are marked as within it. On 16 measured thresholds of dissociative ionisation (of halomethanes, three hydrides and three carbonyls), ωB97M-V is off by a mean of 0.25 eV (2.1%), which passes the limit of 3% that was set beforehand, as do its trends."], "members": [{"member": "e⁻ + GeH3(NiPr2) → GeH2(NiPr2)⁺ + H + 2 e⁻ (X = H)", "ωB97M-V": 9.49, "PBE0-D3(BJ)": 9.37, "r²SCAN-D4": 9.42, "B2GP-PLYP-D3(BJ)": 9.32}, {"member": "e⁻ + GeMe3(NiPr2) → GeMe2(NiPr2)⁺ + CH3 + 2 e⁻ (X = Me)", "ωB97M-V": 8.76, "PBE0-D3(BJ)": 8.63, "r²SCAN-D4": 8.49, "B2GP-PLYP-D3(BJ)": 8.61}, {"member": "e⁻ + GeCl3(NiPr2) → GeCl2(NiPr2)⁺ + Cl + 2 e⁻ (X = Cl)", "ωB97M-V": 10.88, "PBE0-D3(BJ)": 10.79, "r²SCAN-D4": 10.79, "B2GP-PLYP-D3(BJ)": 10.74}], "agreement": {"margin": 0.05, "all methods": {"on_each_member's_sign": {"agree": 3, "disagree": 0}, "on_each_pair's_order": {"agree": 3, "disagree": 0}}, "PBE0-D3(BJ) against ωB97M-V": {"on_each_member's_sign": {"agree": 3, "disagree": 0}, "on_each_pair's_order": {"agree": 3, "disagree": 0}, "mean_difference": -0.113, "mean_absolute_difference_as_percent_of_the_mean_size": 1.2, "mean_absolute_difference_in_changes_between_members_as_percent_of_their_mean_size": 1.9}, "r²SCAN-D4 against ωB97M-V": {"on_each_member's_sign": {"agree": 3, "disagree": 0}, "on_each_pair's_order": {"agree": 3, "disagree": 0}, "mean_difference": -0.143, "mean_absolute_difference_as_percent_of_the_mean_size": 1.5, "mean_absolute_difference_in_changes_between_members_as_percent_of_their_mean_size": 9.4}, "B2GP-PLYP-D3(BJ) against ωB97M-V": {"on_each_member's_sign": {"agree": 3, "disagree": 0}, "on_each_pair's_order": {"agree": 3, "disagree": 0}, "mean_difference": -0.153, "mean_absolute_difference_as_percent_of_the_mean_size": 1.6, "mean_absolute_difference_in_changes_between_members_as_percent_of_their_mean_size": 1.4}}}, {"quantity": "the threshold at 0 K of dissociative attachment, with the electron on what remains, in eV", "methods_and_checks": ["A threshold is the least energy that an electron has to bring for the parts at rest, with no barrier or resonance calculated, and a negative one means that the step gives out energy. Single points in PySCF, in a triple-zeta basis with diffuse functions (quadruple zeta for CCSD(T)), on ωB97X-D3(BJ) structures, with a shared spin–orbit shift and, unless the value is vertical, zero-point energy. A member may never have been made. Each ion has the lowest form that any start reached. Other isomers weren't searched for, and may lie lower. Thresholds of attachment aren't checked against measurements."], "members": [{"member": "e⁻ + GeH3(NiPr2) → GeH2(NiPr2)⁻ + H (X = H)", "ωB97M-V": 1.78, "PBE0-D3(BJ)": 1.77, "r²SCAN-D4": 1.75, "B2GP-PLYP-D3(BJ)": 1.85}, {"member": "e⁻ + GeMe3(NiPr2) → GeMe2(NiPr2)⁻ + CH3 (X = Me)", "ωB97M-V": 1.88, "PBE0-D3(BJ)": 1.9, "r²SCAN-D4": 1.67, "B2GP-PLYP-D3(BJ)": 1.9}, {"member": "e⁻ + GeCl3(NiPr2) → GeCl2(NiPr2)⁻ + Cl (X = Cl)", "ωB97M-V": 0.71, "PBE0-D3(BJ)": 0.81, "r²SCAN-D4": 0.77, "B2GP-PLYP-D3(BJ)": 0.79}], "agreement": {"margin": 0.05, "all methods": {"on_each_member's_sign": {"agree": 3, "disagree": 0}, "on_each_pair's_order": {"agree": 2, "disagree": 1}}, "PBE0-D3(BJ) against ωB97M-V": {"on_each_member's_sign": {"agree": 3, "disagree": 0}, "on_each_pair's_order": {"agree": 3, "disagree": 0}, "mean_difference": 0.0367, "mean_absolute_difference_as_percent_of_the_mean_size": 3.0, "mean_absolute_difference_in_changes_between_members_as_percent_of_their_mean_size": 9.4}, "r²SCAN-D4 against ωB97M-V": {"on_each_member's_sign": {"agree": 3, "disagree": 0}, "on_each_pair's_order": {"agree": 2, "disagree": 1}, "mean_difference": -0.06, "mean_absolute_difference_as_percent_of_the_mean_size": 6.9, "mean_absolute_difference_in_changes_between_members_as_percent_of_their_mean_size": 23.1}, "B2GP-PLYP-D3(BJ) against ωB97M-V": {"on_each_member's_sign": {"agree": 3, "disagree": 0}, "on_each_pair's_order": {"agree": 2, "disagree": 0, "too_close_to_tell": 1}, "mean_difference": 0.0567, "mean_absolute_difference_as_percent_of_the_mean_size": 3.9, "mean_absolute_difference_in_changes_between_members_as_percent_of_their_mean_size": 5.1}}}]}